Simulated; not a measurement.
{"formula": "Li2BaTiS4", "space_group": "I-42m", "property": "relaxed structure and formation energy", "method": {"name": "r²SCAN", "program": "dft", "known_error": "On compounds other than oxides and halides in our tests, it missed measured formation enthalpies by 0.06 eV per atom and volumes by 1.6% on average. Its competing phases and elements may have used any of our builds. Put on one zero, their energies agreed within 0.13 meV per atom in nine of ten, but about one magnetic run in fifty ended in another state."}, "notes": ["A learned potential took the relaxation's first steps, and DFT finished it. No distortion of lower symmetry was looked for, except any that an order of spins or orbitals brings, so the crystal may be unstable against one.", "The hull is built from a list of measured and predicted phases of these elements, in the same method. Most of those were relaxed by a learned potential and then loosely by DFT, which in a few left the potential's cell as it was.", "In our tests the cohesive energies of 22 transition metals missed by 0.4 eV per atom on average, and a compound carries its elements' errors in proportion.", "Our list of phases has no other structure of this formula, so none was compared.", "The gap in r²SCAN is typically 20 to 30% too narrow, by our tests."], "values": {"formation_energy_eV_per_atom": -1.775, "energy_above_hull_meV_per_atom": 19, "cohesive_energy_eV_per_atom": 4.49, "band_gap_eV": 2.4, "gap_is_direct": true, "least_direct_gap_eV": 2.4, "density_g_per_cm3": 2.94, "volume_Å3_per_atom": 23.08, "magnetic_order": "none", "dimensions_of_bonding": 3, "is_polar": false, "nearest_neighbours_Å": {"Ti–S": 2.27, "Li–S": 2.53, "Ba–S": 3.19}, "neighbours": {"Li": "4 S at 2.53 Å [LiS₄, with angles of 95 and 147°]", "Ba": "8 S (4 at 3.19 and 4 at 3.34 Å) [BaS₈ triangular dodecahedron]", "Ti": "4 S at 2.27 Å [TiS₄ tetrahedron]", "S": "1 Ti at 2.27 Å, 2 Li at 2.53 Å and 2 Ba at 3.19 and 3.34 Å"}, "shortest_distances_of_other_pairs_Å": {"Li–Ba": 3.93, "Li–Ti": 3.93}, "lowest_mixture_of_other_formulas": [{"formula": "Ba2TiS4", "space_group": "Pnma", "share_of_atoms": 0.438, "formation_energy_eV_per_atom": -2.123, "structure_is_from": "the Materials Project"}, {"formula": "Li2TiS3", "space_group": "C2/m", "share_of_atoms": 0.375, "formation_energy_eV_per_atom": -1.552, "structure_is_from": "Alexandria"}, {"formula": "Li2S", "space_group": "Fm-3m", "share_of_atoms": 0.188, "formation_energy_eV_per_atom": -1.511, "structure_is_from": "the Materials Project"}], "energy_above_that_mixture_meV_per_atom": 19}, "structure": {"cell": {"a": 6.698, "c": 8.232}, "sites": [["Li", "4d", 0, 0.5, 0.25], ["Ba", "2a", 0, 0, 0], ["Ti", "2b", 0, 0, 0.5], ["S", "8i", 0.1941, 0.1941, 0.3387]], "relaxed_in": "r²SCAN", "before_relaxation": {"source": "a calculated one from the Alexandria database", "space_group": "I-42m", "cell": {"a": 6.723, "c": 8.29}, "sites": [["Li", "4d", 0, 0.5, 0.25], ["Ba", "2a", 0, 0, 0], ["Ti", "2b", 0, 0, 0.5], ["S", "8i", 0.194, 0.194, 0.3386]]}}, "notes_on_the_results": {"notes": ["Through its 4 S, Li shares edges with 4 Ba, and corners with 4 Li (Li–S–Li 138°) and 4 Ti. Through its 8 S, Ba shares edges with 8 Li and 2 Ti, and corners with 8 Ba and 4 Ti. Through its 4 S, Ti shares edges with 2 Ba, and corners with 8 Li and 4 Ba.", "The formation energy is relative to bcc Li, bcc Ba, ω-Ti (lower in r²SCAN than its usual form) and orthorhombic S₈.", "No moments survive from a start with parallel spins.", "The band gap is direct, at the zone-boundary point k = (0, 0, 1). Here k is in the reciprocal axes of the conventional cell."]}, "run_times": {"relaxation_and_ground_state": ["The learned potential PET-MAD, first guess at the structure, which DFT may not use (8 atoms): 8 s on 4 vCPUs (Intel Xeon).", "r²SCAN single point, 2 runs (8 atoms): 13 s (192 k-points) and 18 s (75 k-points, spin-polarised) on 4 vCPUs (Intel Xeon).", "r²SCAN relaxation (8 atoms, 75 k-points, 5 steps): 17 s on 4 vCPUs (Intel Xeon).", "r²SCAN single point with band energies, 2 runs (8 atoms, 75 k-points): 15 s (bands at 17 k-points) and 25 s (bands at 59 k-points) on 4 vCPUs (Intel Xeon).", "Together these used 6.4 vCPU-minutes."]}}